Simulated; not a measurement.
{"formula": "La4RhO7", "space_group": "C2/m", "property": "infrared spectrum", "method": {"name": "PBEsol+U (U = 3.5 eV on Rh), from the harmonic vibrations at Γ and the Born charges", "program": "dft", "known_error": "In our tests of r²SCAN on 200 measured infrared and Raman lines of 41 crystals, half of the frequencies were within 1.6% and nine in ten within 7%, soft ones worst, but no intensity was compared with a measurement; none of those tests was on a magnet or was in PBEsol+U."}, "notes": ["By symmetry, the optical modes are 10Ag + 5Bg, seen in Raman spectra alone; and 6Au + 12Bu, seen in infrared spectra alone.", "Only a few kinds of bond are examined in naming a mode's motion, so it may also stretch others.", "The lines are at their harmonic, transverse frequencies. Stability away from Γ wasn't calculated. Intensities are areas, averaged over directions and for a mole of the formula as it's written. A relative one has the largest as 100, and is null where symmetry forbids the line. Brackets give the direction of the field that is absorbed. Only the main shares of the kinetic energy are given.", "HSE06, or a U, can also open a gap in a crystal that is really a metal, and an insulator's response then doesn't apply to it.", "The remaining notes are on the crystal's structure and ground state.", "Without a U, r²SCAN can turn an insulating oxide or halide with moments into a metal.", "r²SCAN can give a metal moments that are too large, or that the real one lacks, and can choose the wrong order."], "caution": "Some of these results are doubtful; see the notes after them.", "values": {"infrared_active_lines": 18, "strongest_line_cm-1": 270, "its_intensity_km_per_mol": 2243, "total_intensity_km_per_mol": 11978, "highest_polar_longitudinal_frequency_cm-1": 654, "lines": [{"frequency_cm-1": 84, "symmetry": "Ag", "relative_intensity": null, "raman_active": true, "kinetic_energy": "La 95%"}, {"frequency_cm-1": 89, "symmetry": "Bu (⊥ b)", "relative_intensity": 19, "raman_active": false, "kinetic_energy": "O 51%, La 28%, Rh 21%"}, {"frequency_cm-1": 94, "symmetry": "Au (∥ b)", "relative_intensity": 6, "raman_active": false, "kinetic_energy": "La 52%, Rh 34%"}, {"frequency_cm-1": 95, "symmetry": "Bg", "relative_intensity": null, "raman_active": true, "kinetic_energy": "La 95%"}, {"frequency_cm-1": 106, "symmetry": "Bu (⊥ b)", "relative_intensity": 8, "raman_active": false, "kinetic_energy": "Rh 51%, La 39%"}, {"frequency_cm-1": 121, "symmetry": "Au (∥ b)", "relative_intensity": 6, "raman_active": false, "kinetic_energy": "La 65%, Rh 28%"}, {"frequency_cm-1": 124, "symmetry": "Bg", "relative_intensity": null, "raman_active": true, "kinetic_energy": "La 98%"}, {"frequency_cm-1": 126, "symmetry": "Ag", "relative_intensity": null, "raman_active": true, "kinetic_energy": "La 95%"}, {"frequency_cm-1": 151, "symmetry": "Bu (⊥ b)", "relative_intensity": 2, "raman_active": false, "kinetic_energy": "La 52%, O 29%, Rh 19%"}, {"frequency_cm-1": 166, "symmetry": "Ag", "relative_intensity": null, "raman_active": true, "kinetic_energy": "La 77%, O 23%"}, {"frequency_cm-1": 167, "symmetry": "Bu (⊥ b)", "relative_intensity": 4, "raman_active": false, "kinetic_energy": "La 62%, Rh 32%"}, {"frequency_cm-1": 182, "symmetry": "Ag", "relative_intensity": null, "raman_active": true, "kinetic_energy": "La 86%"}, {"frequency_cm-1": 207, "symmetry": "Bu (⊥ b)", "relative_intensity": 6, "raman_active": false, "kinetic_energy": "La 49%, O 35%, Rh 15%"}, {"frequency_cm-1": 209, "symmetry": "Ag", "relative_intensity": null, "raman_active": true, "kinetic_energy": "O 76%, La 24%"}, {"frequency_cm-1": 247, "symmetry": "Bg", "relative_intensity": null, "raman_active": true, "kinetic_energy": "O 98%"}, {"frequency_cm-1": 249, "symmetry": "Au (∥ b)", "relative_intensity": 79, "raman_active": false, "kinetic_energy": "O 83%"}, {"frequency_cm-1": 251, "symmetry": "Bu (⊥ b)", "relative_intensity": 54, "raman_active": false, "kinetic_energy": "O 85%"}, {"frequency_cm-1": 270, "symmetry": "Bu (⊥ b)", "relative_intensity": 100, "raman_active": false, "kinetic_energy": "O 85%"}, {"frequency_cm-1": 299, "symmetry": "Bu (⊥ b)", "relative_intensity": 11, "raman_active": false, "kinetic_energy": "O 90%"}, {"frequency_cm-1": 301, "symmetry": "Ag", "relative_intensity": null, "raman_active": true, "kinetic_energy": "O 86%"}, {"frequency_cm-1": 328, "symmetry": "Ag", "relative_intensity": null, "raman_active": true, "kinetic_energy": "O 97%"}, {"frequency_cm-1": 334, "symmetry": "Au (∥ b)", "relative_intensity": 58, "raman_active": false, "kinetic_energy": "O 93%"}, {"frequency_cm-1": 334, "symmetry": "Bu (⊥ b)", "relative_intensity": 14, "raman_active": false, "kinetic_energy": "O 97%"}, {"frequency_cm-1": 341, "symmetry": "Bg", "relative_intensity": null, "raman_active": true, "kinetic_energy": "O 95%"}, {"frequency_cm-1": 391, "symmetry": "Au (∥ b)", "relative_intensity": 5, "raman_active": false, "kinetic_energy": "O 99%"}, {"frequency_cm-1": 414, "symmetry": "Bg", "relative_intensity": null, "raman_active": true, "kinetic_energy": "O 99%"}, {"frequency_cm-1": 415, "symmetry": "Ag", "relative_intensity": null, "raman_active": true, "kinetic_energy": "O 98%"}, {"frequency_cm-1": 418, "symmetry": "Bu (⊥ b)", "relative_intensity": 70, "raman_active": false, "kinetic_energy": "O 94%"}, {"frequency_cm-1": 446, "symmetry": "Bu (⊥ b)", "relative_intensity": 8, "raman_active": false, "kinetic_energy": "O 100%"}, {"frequency_cm-1": 504, "symmetry": "Ag", "relative_intensity": null, "raman_active": true, "kinetic_energy": "O 96%"}, {"frequency_cm-1": 518, "symmetry": "Bu (⊥ b)", "relative_intensity": 30, "raman_active": false, "kinetic_energy": "O 88%", "motion": "stretches Rh–O"}, {"frequency_cm-1": 552, "symmetry": "Ag", "relative_intensity": null, "raman_active": true, "kinetic_energy": "O 99%", "motion": "stretches Rh–O"}, {"frequency_cm-1": 567, "symmetry": "Au (∥ b)", "relative_intensity": 55, "raman_active": false, "kinetic_energy": "O 90%", "motion": "stretches Rh–O"}]}, "structure": {"cell": {"a": 13.571, "b": 3.972, "c": 9.44, "beta": 133.15}, "sites": [["La", "4i", 0.2504, 0, 0.841], ["La", "4i", 0.4162, 0, 0.6142], ["Rh", "2a", 0, 0, 0], ["O", "2b", 0, 0.5, 0], ["O", "4i", 0.0896, 0, 0.8932], ["O", "4i", 0.2047, 0, 0.5564], ["O", "4i", 0.3717, 0, 0.3081]], "relaxed_in": "r²SCAN", "starting_structure": "a calculated one from the Alexandria database"}, "ground_state": {"method": "r²SCAN", "program": "dft", "energy_above_hull_meV_per_atom": 31, "magnetic_order": "ferromagnetic", "kind_of_order_is_decided_in_this_method": false}, "notes_on_the_results": {"notes": ["In r²SCAN the gap is under 0.3 eV, so the crystal was relaxed again in PBEsol+U, with a U of 3.5 eV on Rh. These results are for that crystal, and the structure that is given is the one from which it began. The new cell is 2.2% smaller, and its gap on the k-mesh is 0.50 eV.", "The Born charges, as means over directions and each element's atoms, are 4.28 for La, 2.00 for Rh and −2.73 for O. A line's dipole needn't follow from the mean Born charges, since their principal values run from −0.82 to 3.64 for Rh and from −4.47 to −1.25 for O.", "The crystal has no gap in r²SCAN, and a separate run found one of 0.74 eV in HSE06. That gap is from a start with the d or f orbitals filled another way, which ends 6 meV per atom below the usual start, with no atom moved. A run from such a start needn't keep the magnetic order.", "The remaining notes are on the crystal's structure and ground state.", "The magnetic order is undecided, since the lowest states are too close to rank with confidence.", "The ground state leaves out spin–orbit coupling, which is strong on Rh, and can change or remove the moments, and with them the order and any gap."]}, "run_times": {"this_property": ["PBEsol+U single point, 7 runs (12 atoms, spin-polarised): from 8 s (30 k-points, light settings) to 51 s (225 k-points) on 4 vCPUs (AMD EPYC), summing to 2.0 min.", "PBEsol+U single point (12 atoms, 240 k-points, spin-polarised): 17 s on 16 vCPUs (AMD EPYC).", "PBEsol+U search for the lowest filling of the orbitals, 2 runs (12 atoms, 24 k-points, spin-polarised, light settings): 10 to 49 s each on 4 vCPUs (AMD EPYC).", "PBEsol+U relaxation (12 atoms, 120 k-points, spin-polarised, 6 steps): 17 s on 16 vCPUs (AMD EPYC).", "PBEsol+U single point with band energies, 2 runs (12 atoms, 225 k-points, spin-polarised): 18 s (bands at 20 k-points) and 22 s (bands at 184 k-points) on 16 vCPUs (AMD EPYC).", "PBEsol+U DFPT Γ-point phonons, permittivity and Born charges with their ground state (12 atoms, 225 k-points, 384-point k-mesh for the field's response in a reduced basis, 720-point k-mesh for the sum of the electric susceptibility, spin-polarised): 34 min on 16 vCPUs (AMD EPYC).", "Together these used 9.6 vCPU-hours."]}}